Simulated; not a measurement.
{"formula": "Fe3Co8Ga5", "space_group": "R-3m", "property": "Bader charges", "method": {"name": "r²SCAN, with Bader's analysis of the density", "program": "our DFT code", "known_error": "In our tests on over 100 crystals, our DFT code's and VASP's mean charges of an element differed by 0.01 e in the median, and by about 0.3 e at most, in perchlorates, where our DFT code's match a calculation with all the electrons."}, "notes": ["A Bader charge is not an oxidation state: in a salt it's usually smaller, and in an alloy it also counts how the atoms share the space.", "Our own script averages the atoms' charges, and gives any maximum of the density on a bond between two like atoms of a non-metal or metalloid to those atoms.", "Electrons between the atoms, as in an electride, count as an atom's unless the density has a maximum there.", "The remaining notes are on the crystal's structure and ground state.", "r²SCAN puts the magnetic metals Cr, Fe and Co too low in energy beside many of their compounds, so one that has been made can seem unstable, most of all where that element is among its competing phases.", "r²SCAN can give a metal moments that are too large, or that the real one lacks, and can choose the wrong order."], "values": {"mean_charges_e": {"Fe": 0.36, "Co": -0.29, "Ga": 0.25}, "mean_basin_volumes_Å3": {"Fe": 10.6, "Co": 11.8, "Ga": 11.6}}, "structure": {"cell": {"a": 4.021, "c": 39.486}, "sites": [["Fe", "3a", 0, 0, 0], ["Fe", "6c", 0, 0, 0.2506], ["Co", "6c", 0, 0, 0.0622], ["Co", "6c", 0, 0, 0.1872], ["Co", "6c", 0, 0, 0.3125], ["Co", "6c", 0, 0, 0.4372], ["Ga", "3b", 0, 0, 0.5], ["Ga", "6c", 0, 0, 0.1234], ["Ga", "6c", 0, 0, 0.3748]], "relaxed_in": "r²SCAN", "starting_structure": "a guess, made by putting other elements into another crystal's structure, and relaxing or resizing it with learned potentials"}, "ground_state": {"method": "r²SCAN", "program": "our DFT code", "energy_above_hull_meV_per_atom": 7, "magnetic_order": "antiferromagnetic"}, "run_times": {"this_property": ["Our DFT code, r²SCAN single point with Bader charges (32 atoms, 361 k-points, spin-polarised): 1.8 min on 16 vCPUs (AMD EPYC)."]}}